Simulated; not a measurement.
{"formula": "Ti0.25Hf0.75P2", "space_group": "Pnma", "property": "random alloy", "of": {"alloy": "Ti1-xHfxP2", "x": 0.75}, "method": {"name": "r²SCAN on a special quasirandom cell of 60 atoms, at 0 K and without the entropy of mixing", "program": "The DFT code, and icet 4.0 for the arrangement", "known_error": "We have no test on such alloys, and in our tests on eight alloys of two metals, the mixing energy missed the measured or fitted one by 17 meV per atom on average, and by 48 in Cu–Au."}, "notes": ["Neither end member was found to have moments, and the cell was calculated without spin.", "The distances are means over each shared site's 9 nearest atoms.", "The formation energy is relative to hcp Hf, ω-Ti (lower in r²SCAN than its usual form) and black P (measured enthalpies usually start from red P or else from white P, which lies higher)."], "structure": {"cell": {"a": 6.406, "b": 3.47, "c": 8.583}, "sites": [[{"Ti": 0.25, "Hf": 0.75}, "4c", 0.2236, 0.25, 0.164], ["P", "4c", 0.0922, 0.25, 0.8572], ["P", "4c", 0.112, 0.25, 0.4604]], "relaxed_in": "r²SCAN", "starting_structure": "one between the relaxed TiP2 and HfP2, both begun in the structure of TiP2, which is a calculated one from the Materials Project"}, "values": {"mixing_energy_meV_per_atom": 15.5, "interaction_parameter_eV_per_shared_site": 0.249, "formation_energy_eV_per_atom": -0.964, "density_g_per_cm3": 7.23, "volume_Å3_per_atom": 15.9, "volume_above_vegards_law_percent": 0.4, "mean_nearest_neighbour_distances_Å": {"Ti–P": 2.64, "Hf–P": 2.7}}, "ground_state": {"method": "r²SCAN", "program": "dft", "energy_above_hull_meV_per_atom": 20}, "notes_on_the_results": {"notes": ["Among measured and predicted phases the hull is of HfP2 (I4/mcm) and TiP2 (Pnma), and lies 4 meV per atom below the end members in this structure, from which the mixing energy is taken.", "The mixing energy takes the end members on the cell's own k-points, and would be 15.6 meV per atom with them on their usual meshes. In our tests on small cells of metals, the k-points left errors of up to 4 meV per atom in the mixing energy.", "The structure is the supercell's average, in TiP2's symmetry, and the atoms lie up to 0.09 Å from its sites. A learned potential took the relaxation's first steps, and DFT finished it."]}, "run_times": {"this_property": ["r²SCAN single point, 5 runs (12 atoms): from 9 s (60 k-points, spin-polarised) to 18 s (528 k-points) on 4 vCPUs, summing to 65 s.", "r²SCAN relaxation (12 atoms, 240 k-points, 6 steps): 23 s on 4 vCPUs (Intel Xeon Platinum 8375C).", "r²SCAN single point with band energies, 2 runs (12 atoms, 270 k-points): 10 s (bands at 20 k-points) and 25 s (bands at 246 k-points) on 4 vCPUs (Intel Xeon 6975P-C).", "r²SCAN single point with band energies (12 atoms, 270 k-points, bands at 723 k-points): 3 s on one H100 GPU.", "The learned potential PET-MAD, first guess at the structure, which DFT may not use (12 atoms): 12 s on 4 vCPUs (Intel Xeon).", "r²SCAN single point, 5 runs (12 atoms): from 11 s (168 k-points, light settings) to 25 s (420 k-points) on 4 vCPUs (AMD EPYC), summing to 81 s.", "r²SCAN single point, 3 runs: from 24 s (12 atoms, 600 k-points) to 3.9 min (60 atoms, 120 k-points) on 16 vCPUs (AMD EPYC), summing to 5.0 min.", "r²SCAN relaxation, 2 runs (6 steps): 13 s (12 atoms, 192 k-points) and 2.6 min (60 atoms, 48 k-points) on 16 vCPUs (AMD EPYC).", "r²SCAN single point with band energies, 2 runs (12 atoms, 240 k-points): 7 s (bands at 212 k-points) and 22 s (bands at 643 k-points) on 16 vCPUs (AMD EPYC).", "r²SCAN single point with band energies, 2 runs (12 atoms, 240 k-points): 23 s (bands at 37 k-points) and 28 s (bands at 27 k-points) on 4 vCPUs (AMD EPYC).", "The learned potential PET-MAD, relaxations of the shaken end members, with the choice of their supercell, 2 runs: 29 s (60 atoms) and 56 s (120 atoms) on 4 vCPUs (AMD EPYC).", "HSE06 single point with band energies, 2 runs (12 atoms, bands at 9 k-points): 24 s (108 k-points) and 57 s (72 k-points) on 16 vCPUs (AMD EPYC).", "icet and the learned potential PET-MAD, search for a special quasirandom structure, and its relaxation to start DFT from (60 atoms): 29 s on 4 vCPUs (AMD EPYC).", "Together these used 3.0 vCPU-hours and 3 s of an H100.", "Its runs, timed or not, include those on its pure end members."]}}